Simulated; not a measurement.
{"formula": "Co3NiSi8", "space_group": "Pm-3m", "property": "phonon spectrum", "method": {"name": "harmonic phonons by finite displacements in r²SCAN", "program": "The DFT code for the forces and phonopy 4.13 for the interpolation, with our own scripts for the force constants and sums", "known_error": "In our tests on crystals that r²SCAN makes metals without moments, the entropy at 298 K was typically 2% from the measured one and at worst 13% too low (13 crystals), the highest optical frequency at Γ, without any longitudinal shift, typically 4% and at worst 14% (14), and the zone's boundary wasn't tested."}, "notes": ["The force constants are from frozen waves at 4 distinct wavevectors, on a superlattice that is at least 10 Å across.", "The electrons are smeared by 0.15 eV, which weakens any anomaly that comes from the Fermi surface.", "The sums over the modes are given whether or not the crystal survives to each temperature, and leave out anharmonicity, thermal expansion and the electrons' part.", "The k-points can move a metal's low modes far: in our tests a denser mesh raised one by half in one metal, and made a large imaginary one real in another.", "An instability that the Fermi surface causes between the calculated wavevectors could be missed, as could a weak one to a uniform strain.", "The Debye temperature is that of a Debye spectrum with the same mean frequency, and can lie far from the usual one, which rests on the sound waves.", "The dispersion's lines are in the reciprocal axes of the conventional cell, and run from Γ up to the wave that doubles the primitive cell. A point with * is interpolated, which is least sure for the lowest branches, and can make a real mode imaginary."], "structure": {"cell": {"a": 5.324}, "sites": [["Co", "3c", 0, 0.5, 0.5], ["Ni", "1a", 0, 0, 0], ["Si", "8g", 0.2521, 0.2521, 0.2521]], "relaxed_in": "r²SCAN", "starting_structure": "an ordered model of a disordered alloy, made by putting other elements into a structure from the Materials Project or the Crystallography Open Database and relaxing it with the learned potential PET-OMat"}, "values": {"has_imaginary_modes": false, "highest_frequency_cm-1": 415, "optical_frequencies_at_gamma_cm-1": [197, 197, 197, 205, 205, 205, 274, 276, 276, 276, 283, 283, 287, 287, 287, 295, 295, 295, 344, 344, 344, 347, 347, 347, 395, 395, 395, 402, 402, 402, 402, 412, 412], "frequencies_at_zone_boundary_cm-1": {"R": [115, 115, 115, 131, 131, 131, 142, 142, 311, 311, 311, 315, 315, 315, 319, 319, 333, 334, 334, 334, 356, 356, 356, 362, 363, 367, 367, 367, 375, 375, 375, 381, 381, 381, 382, 382], "M": [125, 136, 136, 147, 181, 188, 188, 195, 247, 247, 262, 267, 283, 283, 287, 294, 321, 321, 323, 335, 352, 359, 361, 366, 366, 367, 367, 369, 372, 372, 374, 383, 397, 405, 405, 413], "X": [130, 130, 134, 134, 202, 204, 218, 221, 238, 238, 256, 256, 271, 276, 280, 293, 306, 306, 308, 308, 315, 330, 353, 353, 360, 360, 378, 378, 384, 384, 388, 392, 401, 405, 405, 410]}, "dispersion_cm-1": {"(ζ, 0, 0)": {"ζ = 0": [0, 0, 0, 197, 197, 197, 205, 205, 205, 274, 276, 276, 276, 283, 283, 287, 287, 287, 295, 295, 295, 344, 344, 344, 347, 347, 347, 395, 395, 395, 401, 402, 402, 402, 412, 412], "ζ = 1/4*": [70, 70, 114, 180, 180, 205, 212, 216, 216, 270, 273, 274, 274, 278, 279, 290, 290, 291, 295, 316, 316, 326, 326, 340, 364, 364, 365, 386, 386, 394, 395, 395, 399, 403, 409, 415], "ζ = 1/2": [130, 130, 134, 134, 202, 204, 218, 221, 238, 238, 256, 256, 271, 276, 280, 293, 306, 306, 308, 308, 315, 330, 353, 353, 360, 360, 378, 378, 384, 384, 388, 392, 401, 405, 405, 410]}, "(ζ, ζ, 0)": {"ζ = 0": [0, 0, 0, 197, 197, 197, 205, 205, 205, 274, 276, 276, 276, 283, 283, 287, 287, 287, 295, 295, 295, 344, 344, 344, 347, 347, 347, 395, 395, 395, 401, 402, 402, 402, 412, 412], "ζ = 1/4*": [79, 99, 162, 178, 179, 185, 192, 197, 249, 258, 259, 274, 277, 280, 285, 295, 298, 306, 311, 316, 322, 325, 337, 340, 354, 368, 380, 381, 388, 389, 390, 394, 397, 398, 411, 412], "ζ = 1/2": [125, 136, 136, 147, 181, 188, 188, 195, 247, 247, 262, 267, 283, 283, 287, 294, 321, 321, 323, 335, 352, 359, 361, 366, 366, 367, 367, 369, 372, 372, 374, 383, 397, 405, 405, 413]}, "(ζ, ζ, ζ)": {"ζ = 0": [0, 0, 0, 197, 197, 197, 205, 205, 205, 274, 276, 276, 276, 283, 283, 287, 287, 287, 295, 295, 295, 344, 344, 344, 347, 347, 347, 395, 395, 395, 401, 402, 402, 402, 412, 412], "ζ = 1/4*": [96, 96, 163, 167, 167, 188, 198, 198, 203, 275, 275, 286, 291, 293, 293, 299, 299, 310, 321, 328, 328, 330, 330, 337, 365, 365, 379, 385, 385, 389, 389, 391, 391, 395, 409, 409], "ζ = 1/2": [115, 115, 115, 131, 131, 131, 142, 142, 311, 311, 311, 315, 315, 315, 319, 319, 333, 334, 334, 334, 356, 356, 356, 362, 363, 367, 367, 367, 375, 375, 375, 381, 381, 381, 382, 382]}}, "density_of_states": {"bin_width_cm-1": 25, "percent_of_modes": [0, 0, 0, 1, 3, 4, 5, 5, 3, 3, 5, 13, 12, 9, 12, 17, 7]}, "mean_frequency_cm-1": 298, "mean_frequency_by_element_cm-1": {"Co": 255, "Ni": 232, "Si": 322}, "debye_temperature_of_the_mean_frequency_K": 571, "widest_gap_cm-1": 0, "zero_point_energy_meV_per_atom": 55.4, "vibrational_free_energy_meV_per_atom": {"50 K": 55, "100 K": 54, "200 K": 47, "298 K": 30, "600 K": -58, "1000 K": -233}, "vibrational_entropy_J_per_K_mol_atoms": {"50 K": 0.6, "100 K": 3.4, "200 K": 12.0, "298 K": 19.6, "600 K": 35.4, "1000 K": 47.8}, "isochoric_heat_capacity_J_per_K_mol_atoms": {"50 K": 1.6, "100 K": 7.5, "200 K": 17.1, "298 K": 20.9, "600 K": 23.8, "1000 K": 24.5}, "isochoric_specific_heat_at_298_K_J_per_g_K": 0.544, "mean_on_site_force_constant_N_per_m": {"Co": 257, "Ni": 213, "Si": 181}, "rms_displacement_along_one_axis_at_298_K_Å": {"Co": 0.06, "Ni": 0.064, "Si": 0.066}, "rms_displacement_along_one_axis_at_0_K_Å": {"Co": 0.037, "Ni": 0.038, "Si": 0.046}}, "ground_state": {"method": "r²SCAN", "program": "dft", "energy_above_hull_meV_per_atom": 0, "magnetic_order": "none"}, "notes_on_the_results": {"notes": ["The zone's boundary is listed only where a wave doubles the cell. The softest mode there has 65% of its kinetic energy on Co and 35% on Si. Co moves furthest.", "The spectrum has no gap wider than 6 cm⁻¹."]}, "run_times": {"this_property": ["r²SCAN single point (12 atoms, 864 k-points): 16 s on 4 vCPUs (AMD EPYC).", "r²SCAN single point, 13 runs: from 27 s (12 atoms, 864 k-points) to 71 s (24 atoms, 432 k-points) on 16 vCPUs (AMD EPYC), summing to 12 min.", "phonopy, phonon spectrum and thermal properties from given force constants (12 atoms): 2 s on 4 vCPUs (AMD EPYC).", "phonopy, phonon density of states from given force constants (12 atoms): 1 s on 4 vCPUs (AMD EPYC).", "phonopy, phonon dispersion from given force constants (12 atoms): 2 s on 4 vCPUs (AMD EPYC).", "Together these used 3.2 vCPU-hours."]}}